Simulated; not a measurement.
{"formula": "Ca2MnTaO6", "space_group": "P2_1/m", "property": "dielectric response", "method": {"name": "r²SCAN+U (U = 1.7 eV on Mn) finite displacements for the vibrations and the Born charges, by forces and Berry phases, and HSE06 perturbation theory for the electronic permittivity, at 0 K, in its magnetic order", "program": "dft", "known_error": "In our tests of this method on magnetic insulators in which HSE06 gave a value, most of them with a U, the electronic permittivity was typically 5% from the measured one (12 crystals, whose mean errors reached 10%), and the static one typically 7% (15, many measured at room temperature, whose mean errors reached 21%)."}, "notes": ["Perturbation theory here doesn't take r²SCAN with spin, so the electronic permittivity is HSE06's, on the same structure.", "The indices and the reflectance, at normal incidence, hold well below the gap and above the vibrations, and the polarisability is by Clausius and Mossotti's relation. A single permittivity is a mean over directions, and the single index and the reflectance follow from the mean electronic permittivity. The principal indices are listed lowest first, and the birefringence is their spread.", "Tensors have x along a and y in the plane of a and b, and a Born tensor is that of the atom at its site's listed position, with a row for each direction of the field. An element's sites are numbered in the structure's order.", "The listed frequencies are harmonic, at Γ and transverse, with each degenerate set given once. Stability away from Γ wasn't calculated.", "The values leave out spin–orbit coupling.", "The remaining notes are on the crystal's structure and ground state.", "A real form can lie above another if it is made at high pressure or temperature. DFT can also misrank two forms, as r²SCAN puts rutile above anatase, and hcp Co above bcc.", "In our tests on oxides, the gap in r²SCAN with a U missed measured ones by 0.5 eV on average, and was about as often too wide as too narrow.", "r²SCAN+U can choose the wrong magnetic order, or give one to a crystal that really has none."], "caution": "Some of these results are doubtful; see the notes after them.", "values": {"static_permittivity": 25.8, "electronic_permittivity": 4.52, "ionic_permittivity": 21.3, "refractive_index": 2.13, "principal_refractive_indices": [2.036, 2.142, 2.195], "birefringence": 0.159, "reflectance_below_the_gap": 0.13, "electronic_polarisability_Å3_per_formula_unit": 15.2, "static_permittivity_tensor": [[20.3, 0, 1.8], [0, 31.4, 0], [1.8, 0, 25.6]], "electronic_permittivity_tensor": [[4.38, 0, 0.22], [0, 4.82, 0], [0.22, 0, 4.35]], "born_charges_e": [{"site": "Ca1", "mean": 2.41, "tensor": [[2.67, 0, 0.31], [0, 2.39, 0], [0.05, 0, 2.19]]}, {"site": "Ca2", "mean": 2.44, "tensor": [[2.32, 0, -0.23], [0, 2.37, 0], [-0.13, 0, 2.64]]}, {"site": "Mn", "mean": 3.86, "tensor": [[3.75, 0.41, 0.21], [-0.7, 4.14, 0.3], [0.77, 0.29, 3.69]]}, {"site": "Ta", "mean": 6.96, "tensor": [[6.62, -0.75, 0.83], [0.65, 7.09, 0.3], [0.04, -0.36, 7.17]]}, {"site": "O1", "mean": -2.84, "tensor": [[-1.79, 0, -0.08], [0, -5.17, 0], [0.06, 0, -1.55]]}, {"site": "O2", "mean": -2.41, "tensor": [[-1.74, 0, 0], [0, -3.82, 0], [-0.05, 0, -1.67]]}, {"site": "O3", "mean": -2.59, "tensor": [[-3.18, 0.12, 0.94], [0.08, -1.94, -0.02], [1.0, 0.01, -2.64]]}, {"site": "O4", "mean": -2.63, "tensor": [[-2.73, 0.05, -1.46], [-0.02, -1.56, 0.13], [-1.37, 0.25, -3.6]]}], "infrared_active_frequencies_cm-1": [107, 120, 127, 135, 141, 165, 168, 193, 205, 205, 216, 225, 234, 261, 271, 285, 297, 310, 312, 315, 324, 361, 378, 387, 424, 453, 457, 478, 536, 554, 560, 579, 612], "permittivity_that_each_adds": [0.06, 1.31, 0.31, 0.41, 0.54, 1.25, 1.0, 1.28, 1.8, 1.29, 1.92, 1.59, 0.04, 1.04, 1.09, 0.11, 1.49, 0.35, 0.1, 0.78, 0.04, 0.37, 0.19, 0.93, 0.07, 0.1, 0.25, 0.1, 0.06, 0.02, 0.49, 0.48, 0.38], "other_optical_frequencies_cm-1": [161, 171, 185, 195, 209, 214, 231, 233, 266, 303, 316, 331, 336, 367, 441, 453, 468, 480, 482, 579, 587, 679, 775, 877], "highest_polar_longitudinal_frequency_cm-1": 781}, "structure": {"cell": {"a": 5.46, "b": 7.622, "c": 5.68, "beta": 94.12}, "sites": [["Ca", "2e", 0.0058, 0.25, 0.4323], ["Ca", "2e", 0.4818, 0.25, 0.9527], ["Mn", "2a", 0, 0, 0], ["Ta", "2d", 0.5, 0, 0.5], ["O", "2e", 0.5976, 0.25, 0.5288], ["O", "2e", 0.9078, 0.25, 0.0242], ["O", "4f", 0.2193, 0.0476, 0.6855], ["O", "4f", 0.296, 0.0481, 0.2025]], "relaxed_in": "r²SCAN+U (U = 1.7 eV on Mn)", "starting_structure": "a calculated one from the Materials Project"}, "ground_state": {"method": "r²SCAN+U", "program": "dft", "energy_above_hull_meV_per_atom": 13, "magnetic_order": "antiferromagnetic"}, "notes_on_the_results": {"notes": ["Of the 21.3 that the ions add to the mean permittivity, 1.92 comes from the vibration at 216 cm⁻¹ (kinetic energy 42% Mn, 27% O and 24% Ca) and 1.80 from that at 205 cm⁻¹ (69% O, 17% Mn and 12% Ta). The lowest vibration that adds 0.1 or more is at 120 cm⁻¹ (65% Ta, 23% O and 11% Mn), and adds 1.31. The polar vibrations' mean frequency, weighted by what each adds and taken over inverse squares, is 206 cm⁻¹.", "The lowest optical vibration's kinetic energy is 54% Ta, 17% O, 16% Ca and 13% Mn, and the highest one's 99% O.", "Where the gap without exact exchange is narrow or closed, as it is here, HSE06's electronic permittivity can be far off.", "The structure's symmetry forbids piezoelectricity.", "For comparison, the crystal was relaxed again and calculated wholly in PBEsol, with a U of 3.9 eV on Mn. Its volume there is 0.8% smaller. That gives a mean electronic permittivity of 5.59 and a static one of 26.8, with the lowest vibration at 103 cm⁻¹. That relaxation, and any run in PBEsol with phonons or Berry phases, count in this record's times, but not in its values.", "The remaining notes are on the crystal's structure and ground state.", "The crystal lies 13 meV per atom above another structure of this formula, one built by analogy with a form of Ca₂CrTaO₆, in space group P-1."]}, "run_times": {"this_property": ["r²SCAN+U finite-difference Γ-point phonons with their ground state (40 atoms, 48 k-points, spin-polarised): 90 min on 16 vCPUs (AMD EPYC).", "r²SCAN+U single point with Berry-phase polarisation, 35 runs (40 atoms, 140 k-points, spin-polarised): 5.4 to 14 min each on 16 vCPUs (AMD EPYC), summing to 5.6 h.", "HSE06 single point (40 atoms, 16 k-points, spin-polarised): 12 min on 16 vCPUs (AMD EPYC).", "HSE06 DFPT permittivity and Born charges with their ground state (40 atoms, 16 k-points, spin-polarised): 56 min on 32 vCPUs (AMD EPYC).", "PBEsol+U single point, 3 runs (40 atoms, spin-polarised): from 13 s (24 k-points) to 33 s (105 k-points) on 16 vCPUs (AMD EPYC), summing to 60 s.", "PBEsol+U search for the lowest filling of the orbitals (40 atoms, 6 k-points, spin-polarised, light settings): 11 s on 4 vCPUs (AMD EPYC).", "PBEsol+U relaxation (40 atoms, 40 k-points, spin-polarised, 6 steps): 35 s on 16 vCPUs (AMD EPYC).", "PBEsol+U single point with band energies, 3 runs (40 atoms, 105 k-points, spin-polarised): from 49 s (bands at 39 k-points) to 86 s (bands at 47 k-points) on 16 vCPUs (AMD EPYC), summing to 3.5 min.", "PBEsol+U DFPT Γ-point phonons, permittivity and Born charges with their ground state (40 atoms, 48 k-points, 192-point k-mesh for the field's response in a reduced basis, spin-polarised): 94 min on 32 vCPUs (AMD EPYC).", "Together these used 198 vCPU-hours."]}}